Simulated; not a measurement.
{"material": "monolayer WSi₂N₄ on V(110)", "family": "contacts to monolayer semiconductors", "design": {"channel": "WSi2N4", "contact": "V", "face": null}, "system": "monolayer WSi₂N₄ on V(110)", "channel": "WSi₂N₄", "contact": "V", "contact_structure": "bcc", "contact_face": "(110)", "method": "One unstrained sheet on a slab of the contact, relaxed in r²SCAN+rVV10 by our DFT code, with 0.1 eV of Gaussian smearing, from a structure that the learned potential PET-MAD had chosen and relaxed. The free sheet's HSE06 band edges, with spin–orbit shifts from r²SCAN in VASP, are placed by the electrostatic potential at the sheet's innermost atoms. The values are the cells' weighted mean.", "check_against_measurements": {"summary": "Against published spectra of 18 monolayers on clean conductors (such as those of Bruix et al.), hole barriers were 0.20 eV off (root mean square, and 0.64 at worst), and the change from one channel to another 0.13 eV off, while three monolayer transistors' electron barriers (Xing et al. and Liu et al.) were 0.16 to 0.63 eV under the calculated ones. The change from one contact to another is much less sure: in those spectra it was 0.23 eV off, no better than predicting no change (0.20), and in devices, mostly of thicker flakes that were calculated as one sheet, it was 0.34 eV off against 0.42, a gain that rests on one laboratory's series, with only 5 of 14 large calculated changes measured at half their size or more. One more measured contact gave no result, as its relaxation didn't settle. A later comparison, with one spectrum each of MoSSe, WSSe, PtTe₂, phosphorene, arsenene and PbI₂ (such as that of Sakano et al.), was worse: their hole barriers were 0.38 eV off (0.73 for phosphorene), and a change of channel 0.41 eV, against 0.73 for predicting none. Beyond those, only the dichalcogenides of Mo and W, PtSe₂, InSe and GaSe were compared. The other properties, the metallic compounds and most of the other contacts weren't.", "properties": {"electron barrier": {"bar": "missed, with an error of 0.23 eV in a change of contact in spectra, against 0.20 for predicting no change, though it met the bar in devices and, over all the spectra, for a change of channel", "least_change_taken_as_resolved": "0.45 eV"}, "hole barrier": {"bar": "missed, with an error of 0.23 eV in a change of contact in spectra, against 0.20 for predicting no change, though it met the bar in devices and, over all the spectra, for a change of channel", "least_change_taken_as_resolved": "0.45 eV"}}, "failed": {"a barrier's change between two contacts, against spectra": "an error in a change of 0.23 eV, against a bar of 0.40 and 0.20 for predicting no change, though it beat that against devices"}}, "limits": "This is an ideal, clean and static contact to an undoped sheet, unlike a metal that is evaporated straight onto one. The free sheet's edges are moved rigidly, which leaves out the contact's screening of the gap and the mixing of their states. Barriers read from transistors can be far lower. Only pure Fe, Co and Ni have spin, and no charge density wave is looked for, though a contact's free top layer can relax into one. The sheet can shift one thin slab's work function by up to about 0.3 eV.", "caution": "Some of these results are doubtful; see the notes after them.", "definitions": "The electron barrier is the sheet's conduction edge less the Fermi level, and the hole barrier the Fermi level less its valence edge. The spacing is between the two facing planes of atoms. The work of separation parts the two without letting either relax.", "free_sheet": {"structure": "MoSi₂N₄ type (α₁)", "lattice_A": [2.892, 2.892], "ionisation_energy_eV": 5.548, "electron_affinity_eV": 2.854}, "values": {"electron_barrier_eV": 0.47, "hole_barrier_eV": 2.224, "work_function_of_slab_underside_eV": 5.111, "vacuum_level_change_on_adding_sheet_eV": -1.784, "rigid_work_of_separation_J_per_m2": 1.084, "spacing_between_outer_planes_A": 2.278}, "cells": [{"contact_thickness": "5 planes", "contact_strains": [-0.0079, -0.0279], "area_A2": 36.21, "weight": 0.5, "values": {"electron_barrier_eV": 0.468, "hole_barrier_eV": 2.226, "work_function_of_slab_underside_eV": 5.108, "vacuum_level_change_on_adding_sheet_eV": -1.784, "rigid_work_of_separation_J_per_m2": 1.078, "spacing_between_outer_planes_A": 2.28}, "largest_force_eV_per_A": 0.023, "structure_from_learned_potential": {"cell_A": [[0.0, 5.009, 0.0], [-7.23, -2.504, 0.0], [0.0, 0.0, 31.815]], "symbols": ["W", "N", "Si", "N", "N", "Si", "N", "W", "N", "Si", "N", "N", "Si", "N", "W", "N", "Si", "N", "N", "Si", "N", "W", "N", "Si", "N", "N", "Si", "N", "W", "N", "Si", "N", "N", "Si", "N", "V", "V", "V", "V", "V", "V", "V", "V", "V", "V", "V", "V", "V", "V", "V", "V", "V", "V", "V", "V", "V", "V", "V", "V", "V", "V", "V", "V", "V", "V"], "positions_A": [[-6.212, -0.381, 21.314], [-6.212, 1.288, 22.581], [-6.214, 1.289, 24.312], [-4.768, 0.454, 24.815], [-6.213, 1.296, 20.045], [-6.208, 1.29, 18.364], [-4.771, 0.474, 17.815], [-3.319, -0.379, 21.309], [-3.32, 1.289, 22.578], [-3.323, 1.288, 24.309], [-1.876, 0.454, 24.814], [-3.311, 1.302, 20.028], [-3.324, 1.292, 18.347], [-1.884, 0.447, 17.75], [-4.764, 2.126, 21.317], [-4.766, 3.796, 22.577], [-4.769, 3.794, 24.309], [-3.323, 2.959, 24.813], [-4.763, 3.785, 20.024], [-4.765, 3.807, 18.343], [-3.314, 2.967, 17.728], [-0.43, -0.381, 21.318], [-0.43, 1.29, 22.58], [-0.431, 1.289, 24.311], [1.016, 0.455, 24.814], [-0.43, 1.276, 20.032], [-0.428, 1.276, 18.349], [1.017, 0.447, 17.763], [-1.873, 2.125, 21.313], [-1.877, 3.794, 22.578], [-1.878, 3.793, 24.309], [-0.431, 2.959, 24.814], [-1.877, 3.796, 20.021], [-1.86, 3.784, 18.338], [-0.403, 2.937, 17.813], [-4.844, 0.675, 15.606], [-2.376, 1.63, 15.593], [-0.055, 2.622, 15.609], [-4.778, -1.776, 15.532], [-2.44, -0.799, 15.467], [0.091, 0.098, 15.559], [-6.025, 1.67, 13.44], [-3.615, 2.504, 13.44], [-1.205, 3.339, 13.44], [-6.025, -0.835, 13.44], [-3.615, 0.0, 13.44], [-1.205, 0.835, 13.44], [0.0, 0.0, 11.25], [-4.82, -1.67, 11.25], [-2.41, -0.835, 11.25], [0.0, 2.504, 11.25], [-4.82, 0.835, 11.25], [-2.41, 1.67, 11.25], [-1.205, 0.835, 9.037], [-6.025, -0.835, 9.037], [-3.615, 0.0, 9.037], [-1.205, 3.339, 9.037], [-6.025, 1.67, 9.037], [-3.615, 2.504, 9.037], [-2.41, 1.67, 7.0], [0.0, 2.504, 7.0], [-4.82, 0.835, 7.0], [-2.41, -0.835, 7.0], [0.0, 0.0, 7.0], [-4.82, -1.67, 7.0]]}, "structure_after_dft": {"cell_A": [[0.0, 5.009, 0.0], [-7.23, -2.504, 0.0], [0.0, 0.0, 31.815]], "symbols": ["W", "N", "Si", "N", "N", "Si", "N", "W", "N", "Si", "N", "N", "Si", "N", "W", "N", "Si", "N", "N", "Si", "N", "W", "N", "Si", "N", "N", "Si", "N", "W", "N", "Si", "N", "N", "Si", "N", "V", "V", "V", "V", "V", "V", "V", "V", "V", "V", "V", "V", "V", "V", "V", "V", "V", "V", "V", "V", "V", "V", "V", "V", "V", "V", "V", "V", "V", "V"], "positions_A": [[-6.767, -0.102, 21.33], [-6.763, 1.566, 22.578], [-6.764, 1.567, 24.313], [-5.318, 0.732, 24.806], [-6.763, 1.56, 20.064], [-6.759, 1.561, 18.308], [-5.305, 0.711, 17.892], [-3.873, -0.098, 21.332], [-3.872, 1.568, 22.579], [-3.872, 1.567, 24.314], [-2.427, 0.732, 24.807], [-3.869, 1.572, 20.062], [-3.873, 1.577, 18.308], [-2.426, 0.733, 17.854], [-5.318, 2.398, 21.327], [-5.319, 4.071, 22.58], [-5.318, 4.071, 24.313], [-3.872, 3.237, 24.807], [-5.321, 4.07, 20.095], [-5.324, 4.072, 18.377], [-3.883, 3.268, 17.871], [-0.975, -0.102, 21.327], [-0.982, 1.566, 22.578], [-0.981, 1.567, 24.313], [0.465, 0.732, 24.807], [-0.982, 1.567, 20.071], [-0.982, 1.558, 18.329], [0.47, 0.728, 17.894], [-2.427, 2.4, 21.327], [-2.425, 4.072, 22.578], [-2.426, 4.071, 24.312], [-0.98, 3.236, 24.806], [-2.425, 4.075, 20.085], [-2.432, 4.083, 18.378], [-0.995, 3.234, 17.862], [-5.052, 0.787, 15.67], [-2.472, 1.422, 15.654], [-0.244, 2.843, 15.716], [-4.535, -1.743, 15.642], [-2.281, -0.953, 15.23], [0.286, 0.4, 15.658], [-6.025, 1.67, 13.423], [-3.615, 2.504, 13.423], [-1.205, 3.339, 13.423], [-6.025, -0.835, 13.423], [-3.615, 0.0, 13.423], [-1.205, 0.835, 13.423], [0.0, 0.0, 11.254], [-4.82, -1.67, 11.254], [-2.41, -0.835, 11.254], [0.0, 2.504, 11.254], [-4.82, 0.835, 11.254], [-2.41, 1.67, 11.254], [-1.205, 0.835, 9.116], [-6.025, -0.835, 9.116], [-3.615, 0.0, 9.116], [-1.205, 3.339, 9.116], [-6.025, 1.67, 9.116], [-3.615, 2.504, 9.116], [-2.41, 1.67, 7.051], [0.0, 2.504, 7.051], [-4.82, 0.835, 7.051], [-2.41, -0.835, 7.051], [0.0, 0.0, 7.051], [-4.82, -1.67, 7.051]]}}, {"contact_thickness": "6 planes", "contact_strains": [-0.0079, -0.0279], "area_A2": 36.21, "weight": 0.5, "values": {"electron_barrier_eV": 0.472, "hole_barrier_eV": 2.222, "work_function_of_slab_underside_eV": 5.114, "vacuum_level_change_on_adding_sheet_eV": -1.784, "rigid_work_of_separation_J_per_m2": 1.091, "spacing_between_outer_planes_A": 2.276}, "largest_force_eV_per_A": 0.04, "structure_from_learned_potential": {"cell_A": [[0.0, 5.009, 0.0], [-7.23, -2.504, 0.0], [0.0, 0.0, 34.007]], "symbols": ["W", "N", "Si", "N", "N", "Si", "N", "W", "N", "Si", "N", "N", "Si", "N", "W", "N", "Si", "N", "N", "Si", "N", "W", "N", "Si", "N", "N", "Si", "N", "W", "N", "Si", "N", "N", "Si", "N", "V", "V", "V", "V", "V", "V", "V", "V", "V", "V", "V", "V", "V", "V", "V", "V", "V", "V", "V", "V", "V", "V", "V", "V", "V", "V", "V", "V", "V", "V", "V", "V", "V", "V", "V", "V"], "positions_A": [[-6.211, -0.38, 23.506], [-6.21, 1.289, 24.773], [-6.212, 1.29, 26.503], [-4.765, 0.456, 27.007], [-6.212, 1.299, 22.237], [-6.209, 1.294, 20.556], [-4.772, 0.478, 20.007], [-3.318, -0.377, 23.501], [-3.318, 1.29, 24.77], [-3.32, 1.29, 26.501], [-1.874, 0.456, 27.006], [-3.31, 1.304, 22.22], [-3.325, 1.296, 20.54], [-1.884, 0.45, 19.942], [-4.763, 2.128, 23.509], [-4.764, 3.798, 24.769], [-4.766, 3.795, 26.501], [-3.32, 2.96, 27.005], [-4.762, 3.787, 22.215], [-4.766, 3.811, 20.534], [-3.315, 2.97, 19.921], [-0.428, -0.38, 23.51], [-0.428, 1.292, 24.771], [-0.428, 1.29, 26.502], [1.019, 0.456, 27.005], [-0.429, 1.278, 22.224], [-0.429, 1.279, 20.541], [1.016, 0.45, 19.954], [-1.872, 2.127, 23.505], [-1.876, 3.796, 24.769], [-1.875, 3.794, 26.501], [-0.428, 2.961, 27.006], [-1.876, 3.798, 22.213], [-1.861, 3.787, 20.53], [-0.403, 2.94, 20.005], [-4.844, 0.675, 17.798], [-2.377, 1.629, 17.786], [-0.056, 2.624, 17.802], [-4.778, -1.776, 17.726], [-2.44, -0.799, 17.66], [0.091, 0.099, 17.752], [-6.025, 1.67, 15.629], [-3.615, 2.504, 15.629], [-1.205, 3.339, 15.629], [-6.025, -0.835, 15.629], [-3.615, 0.0, 15.629], [-1.205, 0.835, 15.629], [0.0, 0.0, 13.44], [-4.82, -1.67, 13.44], [-2.41, -0.835, 13.44], [0.0, 2.504, 13.44], [-4.82, 0.835, 13.44], [-2.41, 1.67, 13.44], [-1.205, 0.835, 11.245], [-6.025, -0.835, 11.245], [-3.615, 0.0, 11.245], [-1.205, 3.339, 11.245], [-6.025, 1.67, 11.245], [-3.615, 2.504, 11.245], [-2.41, 1.67, 9.04], [0.0, 2.504, 9.04], [-4.82, 0.835, 9.04], [-2.41, -0.835, 9.04], [0.0, 0.0, 9.04], [-4.82, -1.67, 9.04], [-3.615, 2.504, 7.0], [-1.205, 3.339, 7.0], [-6.025, 1.67, 7.0], [-3.615, 0.0, 7.0], [-1.205, 0.835, 7.0], [-6.025, -0.835, 7.0]]}, "structure_after_dft": {"cell_A": [[0.0, 5.009, 0.0], [-7.23, -2.504, 0.0], [0.0, 0.0, 34.007]], "symbols": ["W", "N", "Si", "N", "N", "Si", "N", "W", "N", "Si", "N", "N", "Si", "N", "W", "N", "Si", "N", "N", "Si", "N", "W", "N", "Si", "N", "N", "Si", "N", "W", "N", "Si", "N", "N", "Si", "N", "V", "V", "V", "V", "V", "V", "V", "V", "V", "V", "V", "V", "V", "V", "V", "V", "V", "V", "V", "V", "V", "V", "V", "V", "V", "V", "V", "V", "V", "V", "V", "V", "V", "V", "V", "V"], "positions_A": [[-6.758, -0.087, 23.523], [-6.754, 1.581, 24.772], [-6.754, 1.582, 26.506], [-5.309, 0.747, 27.001], [-6.754, 1.575, 22.255], [-6.749, 1.577, 20.494], [-5.291, 0.728, 20.09], [-3.864, -0.083, 23.528], [-3.862, 1.583, 24.774], [-3.862, 1.582, 26.509], [-2.417, 0.747, 27.001], [-3.859, 1.587, 22.261], [-3.863, 1.591, 20.513], [-2.419, 0.748, 20.049], [-5.309, 2.413, 23.521], [-5.31, 4.086, 24.774], [-5.309, 4.086, 26.507], [-3.862, 3.252, 27.001], [-5.311, 4.085, 22.289], [-5.315, 4.088, 20.572], [-3.874, 3.28, 20.066], [-0.965, -0.087, 23.521], [-0.971, 1.581, 24.772], [-0.971, 1.582, 26.507], [0.475, 0.746, 27.0], [-0.974, 1.583, 22.264], [-0.974, 1.576, 20.521], [0.478, 0.746, 20.09], [-2.417, 2.415, 23.523], [-2.415, 4.087, 24.773], [-2.416, 4.086, 26.506], [-0.97, 3.251, 27.0], [-2.417, 4.09, 22.281], [-2.425, 4.098, 20.575], [-0.989, 3.251, 20.058], [-5.064, 0.786, 17.873], [-2.472, 1.425, 17.848], [-0.246, 2.87, 17.911], [-4.521, -1.735, 17.841], [-2.28, -0.95, 17.432], [0.305, 0.429, 17.862], [-6.025, 1.67, 15.622], [-3.615, 2.504, 15.622], [-1.205, 3.339, 15.622], [-6.025, -0.835, 15.622], [-3.615, 0.0, 15.622], [-1.205, 0.835, 15.622], [0.0, 0.0, 13.457], [-4.82, -1.67, 13.457], [-2.41, -0.835, 13.457], [0.0, 2.504, 13.457], [-4.82, 0.835, 13.457], [-2.41, 1.67, 13.457], [-1.205, 0.835, 11.279], [-6.025, -0.835, 11.279], [-3.615, 0.0, 11.279], [-1.205, 3.339, 11.279], [-6.025, 1.67, 11.279], [-3.615, 2.504, 11.279], [-2.41, 1.67, 9.133], [0.0, 2.504, 9.133], [-4.82, 0.835, 9.133], [-2.41, -0.835, 9.133], [0.0, 0.0, 9.133], [-4.82, -1.67, 9.133], [-3.615, 2.504, 7.068], [-1.205, 3.339, 7.068], [-6.025, 1.67, 7.068], [-3.615, 0.0, 7.068], [-1.205, 0.835, 7.068], [-6.025, -0.835, 7.068]]}}], "notes_on_the_results": {"notes": ["in the first cell, the contact's top atoms have rearranged, by up to 0.45 Å over the learned potential's relaxation and DFT's, while the slab's underside was held flat, so the barriers and the step in the vacuum level include any change that this makes in the contact", "in the second cell, the contact's top atoms have rearranged, by up to 0.47 Å over the learned potential's relaxation and DFT's, while the slab's underside was held flat, so the barriers and the step in the vacuum level include any change that this makes in the contact", "the sheet is chemically bound, by over 1 J/m², so mixed states may lie in its gap, and the barriers only say where the free sheet's edges would lie"]}, "run_times": ["starting structure from the learned potential PET-MAD, 2 runs (65 to 71 atoms): 72 to 74 s each on 16 vCPUs (AMD EPYC).", "r²SCAN+rVV10 relaxation in our DFT code, 2 runs (65 to 71 atoms): 870 to 1,637 s each on 16 vCPUs (AMD EPYC, Intel Xeon).", "r²SCAN+rVV10 single point in our DFT code (65 atoms): 169 s on 16 vCPUs (AMD EPYC).", "r²SCAN+rVV10 single points on the whole and its two parts in our DFT code, 2 runs (65 to 71 atoms): 152 to 187 s each on 16 vCPUs (AMD EPYC).", "r²SCAN+rVV10 single point in our DFT code (71 atoms): 109 s on 60 vCPUs (Intel Xeon)."]}